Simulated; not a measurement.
{"material": "A free film of polar orthorhombic (Pca2₁) HfO2 with (001) faces, 6 layers of cations thick, in a 1×2 cell, at its crystal's own lattice, with 2 × (OH⁻ added on the polarisation's positive face and H⁺ added on its negative one) in the cell, doped with 1 × (2 Dy for Hf and 1 O vacancy) in the cell", "series": ["A free film of polar orthorhombic (Pca2₁) HfO2 with (001) faces, 6 layers of cations thick, in a 1×2 cell, at its crystal's own lattice, with 2 × (OH⁻ added on the polarisation's positive face and H⁺ added on its negative one) in the cell, doped with 1 × (a dopant's neutral group) in the cell. What changes is the dopant.", "A free film of HfO2, 6 layers of cations thick, with 4 in each, at its crystal's own lattice, doped with 1 × (2 Dy for Hf and 1 O vacancy) in the cell. What changes is the phase and its face.", "A free film of a compound in the phase polar orthorhombic (Pca2₁) with (001) faces, 6 layers of cations thick, in a 1×2 cell, at its crystal's own lattice, with 2 × (OH⁻ added on the polarisation's positive face and H⁺ added on its negative one) in the cell, doped with 1 × (2 Dy for the host's cation and 1 O vacancy) in the cell. What changes is the compound."], "method": "Plane-wave PAW DFT in VASP 6.6.1, with static nuclei and a 600 eV cutoff, on a neutral periodic film of Hf22Dy2O49H4 with 14 Å of vacuum and a dipole correction. It was cut from the crystal's r²SCAN+rVV10 structure (indexed on a cell of 5.225, 5.015 and 5.038 Å at 90.0°, 90.0° and 90.0°), with a face of 5.015 × 10.449 Å at 90.0°. The 4f shell of Dy is held in the core. Energies are on a 2×1 k-mesh that is shifted off Γ. Levels are on a 2×1 one with Γ, which can miss a band's edge, and so are HSE06's energies, as differences from r²SCAN+rVV10's. One-shot HSE06 is HSE06's energy and levels on r²SCAN+rVV10's orbitals, without self-consistency. There is no vibrational energy, substrate or electrode. The cell has 24 cation sites, 4 in each layer, so the dopants aren't dilute. At each depth the learned potential PET-MAD, with an electrostatic term of ours, searched their sites and surroundings, from the undoped film's r²SCAN+rVV10 structure. The dopants stay in the named layers of cations, or for an anion beside them, and anything that only balances their charge may lie about a layer further. The middle is only 2 layers under a face's, so it isn't the bulk. It is both central layers, which dopants may share, so the sign of the vacuum's step there can depend on which the search took. The faces' water and hydroxyls start as in the undoped film. Their protons may move, and their O may be replaced or taken, but they weren't otherwise searched again. A vacancy is the undoped film's site that ends empty, so one at an adsorbed water's or hydroxyl's place means that this has filled the vacancy in the lattice. r²SCAN+rVV10 relaxed the lowest few, with every atom free and steps from PET-MAD, and the other functionals' values are single points on the lowest that keeps the phase, or failing that the lowest. For the solution energy the undoped film takes up 2 cations of bixbyite Dy2O3 and gives off 2 cations of monoclinic HfO2. By our own mark, a doped film keeps its phase if the bonds of the half of its cations that lie furthest from the dopants are, as vectors, within 0.16 Å of the undoped film's on average.", "known_errors": ["r²SCAN+rVV10's segregation energies, against 4 estimated from annealed surfaces (Y in ZrO2 and Al2O3, Ca in MgO and Mg in Al2O3): 143% off on average (our mark is 50%), and 3 are too large in size; 4 of 4 have the right sign. This missed our marks. Their trends across dopants, and the solution energies, are unchecked.", "The crystals' ionisation energies in HSE06, one-shot or self-consistent, against 9 from photoemission on oxides and GaN: 7% off on average (our mark is 10%), and 3 are too large in size; the changes between them are 71% off (mark 50%), and 24 of 27 go the right way. This missed our marks.", "A search with twice the effort, from another seed, found a lower form, by over 0.05 eV a cell, in 3 of 35 of the dopants' depths that keep their phase. The largest gain was 1.05 eV a cell, or 70% of their mean solution energy.", "With hydrogen on the faces, the levels depend on which of several nearly tied arrangements is lowest. In 33 of our first 94 watered films with several forms, those within 0.1 eV of each other differed by over 0.5 eV in the vacuum's step, and by up to 1.9 eV, or 30% of an ionisation energy.", "In PBEsol, Quantum ESPRESSO's energies for each area differ from VASP's by 1.1% on average, in 82 of our bare films.", "On average over the 348 of our bare HfO2 films that had both, one-shot HSE06 differs from self-consistent HSE06 by 0.3% in the energy for each area, +0.05 eV (+0.6%) in the ionisation energy and +0.13 eV (+2.5%) in the gap.", "Another code, our DFT code, with its own PAW files, puts the polar, antipolar and tetragonal crystals' r²SCAN+rVV10 energies over the monoclinic's within 2.1 meV per cation of VASP's, and within 3.5%.", "A dopant's own empty level may be further off. One-shot gaps are wider than self-consistent ones by 10% in TiO2, 32% in CeO2, and within 5% of them in our other compounds that had both.", "A doped film often has several nearly tied forms, and which is lowest can change the vacuum's step by 1 eV, or as much as its whole size."], "doubts": ["Some of these results are doubtful; see the notes after them."], "thickness_at_the_crystal's_density_nm": 1.51, "the_polarisation's_positive_face": "bottom", "segregation_energy_eV_per_Dy": {"about": "The film's energy with the dopants there, over that with them in its middle.", "in the top layer": {"r²SCAN+rVV10": -0.401, "r²SCAN": -0.311, "PBEsol": -0.296, "LDA": -0.437, "one-shot HSE06": -0.267, "methods_agree_on_the_sign": "yes"}, "in the bottom layer": {"r²SCAN+rVV10": -0.189, "r²SCAN": -0.153, "PBEsol": -0.095, "LDA": -0.086, "one-shot HSE06": -0.097, "methods_agree_on_the_sign": "yes"}}, "about_the_edges": "Against the vacuum beside each face. The film's own edges are its last filled and first empty levels, wherever in the film they lie.", "the_undoped_film's_own_edges_eV": {"r²SCAN+rVV10": {"top": {"ionisation_energy": 5.83, "electron_affinity": 1.64}, "bottom": {"ionisation_energy": 6.91, "electron_affinity": 2.72}, "gap": 4.19}, "one-shot HSE06": {"top": {"ionisation_energy": 6.58, "electron_affinity": 1.32}, "bottom": {"ionisation_energy": 7.66, "electron_affinity": 2.4}, "gap": 5.26}}, "about_the_sites": "Coordinations are Hoppe's effective ones, with their weighted bond lengths, and charges are Bader's. A vacancy's place is the undoped film's O site that is left over when the others are paired with the doped film's anions. Those often move so that two or more sites share the vacancy, and another of them, a few Å away, could then as well have been given.", "with_the_dopants": {"in the top layer": {"search": "PET-MAD relaxed 1337 starts, of which 0 left the phase, and r²SCAN+rVV10 relaxed 6. Of PET-MAD's starts, 19 came from the forms that like dopants or hosts take. The others ended +0.11, +0.26, +0.31, +0.31 and +0.38 eV from this one.", "r²SCAN+rVV10_change_in_the_bonds_far_from_them_A": 0.01, "that_change_in_each_layer_from_the_top_A": [0.52, 0.25, 0.06, 0.02, 0.01, 0.0], "solution_energy_eV_per_Dy": {"r²SCAN+rVV10": -0.519, "r²SCAN": -0.454, "PBEsol": -0.472, "LDA": -0.634, "one-shot HSE06": -0.447, "methods_agree_on_the_sign": "yes"}, "change_from_the_undoped_film_in_the_top's_vacuum_over_the_bottom's_eV": {"r²SCAN+rVV10": 0.1, "r²SCAN": 0.1, "PBEsol": 0.13, "LDA": 0.15}, "the_film's_own_edges_eV": {"r²SCAN+rVV10": {"top": {"ionisation_energy": 5.88, "electron_affinity": 1.89}, "bottom": {"ionisation_energy": 6.85, "electron_affinity": 2.87}, "gap": 3.99}, "one-shot HSE06": {"top": {"ionisation_energy": 6.65, "electron_affinity": 1.66}, "bottom": {"ionisation_energy": 7.63, "electron_affinity": 2.64}, "gap": 4.99}}, "r²SCAN+rVV10_sites": [{"what": "Dy", "depth_under_the_top_layer_A": -0.08, "coordination": 4.9, "bond_A": 2.202, "bader_charge_e": 2.11}, {"what": "Dy", "depth_under_the_top_layer_A": -0.18, "distances_to_those_before_A": [5.18], "coordination": 5.8, "bond_A": 2.262, "bader_charge_e": 2.12}, {"what": "O vacancy", "depth_under_the_top_layer_A": -1.32, "distances_to_those_before_A": [2.13, 4.31]}]}, "in the middle": {"search": "PET-MAD relaxed 1366 starts, of which 399 left the phase, and r²SCAN+rVV10 relaxed 3. Of PET-MAD's starts, 14 came from the forms that like dopants or hosts take. The others ended -0.34 (out of the phase) and +0.00 eV from this one.", "r²SCAN+rVV10_change_in_the_bonds_far_from_them_A": 0.14, "that_change_in_each_layer_from_the_top_A": [0.49, 0.51, 0.34, 0.17, 0.05, 0.03], "solution_energy_eV_per_Dy": {"r²SCAN+rVV10": -0.118, "r²SCAN": -0.143, "PBEsol": -0.176, "LDA": -0.197, "one-shot HSE06": -0.18, "methods_agree_on_the_sign": "yes"}, "change_from_the_undoped_film_in_the_top's_vacuum_over_the_bottom's_eV": {"r²SCAN+rVV10": 1.47, "r²SCAN": 1.47, "PBEsol": 1.38, "LDA": 1.39}, "the_film's_own_edges_eV": {"r²SCAN+rVV10": {"top": {"ionisation_energy": 7.05, "electron_affinity": 2.75}, "bottom": {"ionisation_energy": 6.65, "electron_affinity": 2.36}, "gap": 4.3}, "one-shot HSE06": {"top": {"ionisation_energy": 7.81, "electron_affinity": 2.38}, "bottom": {"ionisation_energy": 7.41, "electron_affinity": 1.99}, "gap": 5.43}}, "r²SCAN+rVV10_sites": [{"what": "Dy", "depth_under_the_top_layer_A": 5.09, "coordination": 5.9, "bond_A": 2.243, "bader_charge_e": 2.09}, {"what": "Dy", "depth_under_the_top_layer_A": 5.03, "distances_to_those_before_A": [3.42], "coordination": 5.7, "bond_A": 2.236, "bader_charge_e": 2.1}, {"what": "O vacancy", "depth_under_the_top_layer_A": 3.43, "distances_to_those_before_A": [3.2, 1.94]}]}, "in the bottom layer": {"search": "PET-MAD relaxed 1326 starts, of which 0 left the phase, and r²SCAN+rVV10 relaxed 5. Of PET-MAD's starts, 17 came from the forms that like dopants or hosts take. The others ended +0.00, +0.18, +0.26 and +0.39 eV from this one.", "r²SCAN+rVV10_change_in_the_bonds_far_from_them_A": 0.02, "that_change_in_each_layer_from_the_top_A": [0.01, 0.01, 0.03, 0.08, 0.26, 0.71], "solution_energy_eV_per_Dy": {"r²SCAN+rVV10": -0.307, "r²SCAN": -0.296, "PBEsol": -0.271, "LDA": -0.282, "one-shot HSE06": -0.278, "methods_agree_on_the_sign": "yes"}, "change_from_the_undoped_film_in_the_top's_vacuum_over_the_bottom's_eV": {"r²SCAN+rVV10": -0.08, "r²SCAN": -0.09, "PBEsol": -0.05, "LDA": -0.03}, "the_film's_own_edges_eV": {"r²SCAN+rVV10": {"top": {"ionisation_energy": 5.44, "electron_affinity": 1.65}, "bottom": {"ionisation_energy": 6.6, "electron_affinity": 2.82}, "gap": 3.78}, "one-shot HSE06": {"top": {"ionisation_energy": 6.2, "electron_affinity": 1.33}, "bottom": {"ionisation_energy": 7.37, "electron_affinity": 2.49}, "gap": 4.88}}, "r²SCAN+rVV10_sites": [{"what": "Dy", "depth_under_the_top_layer_A": 12.49, "coordination": 5.7, "bond_A": 2.265, "bader_charge_e": 2.12}, {"what": "Dy", "depth_under_the_top_layer_A": 12.72, "distances_to_those_before_A": [3.67], "coordination": 5.7, "bond_A": 2.304, "bader_charge_e": 2.15}, {"what": "O vacancy", "depth_under_the_top_layer_A": 13.86, "distances_to_those_before_A": [2.45, 4.34]}]}}, "r²SCAN+rVV10_structure_with_the_dopants_in_the_top_layer": {"cell_A": [[5.015, 0.0, 0.0], [0.0, 10.449, 0.0], [0.0, 0.0, 30.4]], "fractional_positions": {"H": "0.4798 0.1802 0.7698; 0.3426 0.4559 0.7595; 0.6875 0.4510 0.2430; 0.3008 0.1794 0.2302", "O": "0.4392 0.3835 0.7477; 0.4435 0.1319 0.7435; 0.4444 0.6724 0.7391; 0.1167 0.9346 0.6835; 0.9323 0.1882 0.6794; 0.0866 0.4324 0.6776; 0.9223 0.6833 0.6749; 0.5508 0.3638 0.6573; 0.5629 0.8638 0.6566; 0.4563 0.1218 0.6566; 0.4569 0.6158 0.6525; 0.9301 0.0578 0.5967; 0.0918 0.8098 0.5959; 0.0846 0.3067 0.5942; 0.9323 0.5597 0.5925; 0.5509 0.3756 0.5746; 0.4668 0.1255 0.5745; 0.5511 0.8765 0.5739; 0.4651 0.6252 0.5721; 0.0881 0.4322 0.5127; 0.9289 0.1809 0.5127; 0.0855 0.9313 0.5120; 0.9324 0.6817 0.5112; 0.4635 0.1129 0.4919; 0.5514 0.3636 0.4919; 0.5535 0.8645 0.4906; 0.4670 0.6159 0.4899; 0.0861 0.3077 0.4329; 0.9262 0.0564 0.4303; 0.0993 0.8046 0.4299; 0.9225 0.5563 0.4299; 0.5439 0.3763 0.4101; 0.4589 0.1233 0.4097; 0.4646 0.6258 0.4064; 0.5618 0.8750 0.4061; 0.8973 0.1962 0.3547; 0.0920 0.9326 0.3522; 0.0814 0.4380 0.3507; 0.9354 0.6835 0.3506; 0.4315 0.1226 0.3284; 0.5338 0.3649 0.3280; 0.5503 0.8708 0.3203; 0.4697 0.6172 0.3195; 0.8687 0.0526 0.2850; 0.0554 0.3025 0.2723; 0.1169 0.8179 0.2676; 0.9264 0.5672 0.2652; 0.5356 0.3917 0.2446; 0.4250 0.1187 0.2429", "Dy": "0.7040 0.5203 0.7027; 0.7321 0.0156 0.6995", "Hf": "0.2823 0.2668 0.6955; 0.2739 0.7525 0.6899; 0.2792 0.9801 0.6166; 0.7388 0.2303 0.6157; 0.2671 0.4762 0.6152; 0.7410 0.7272 0.6137; 0.7399 0.0115 0.5329; 0.2773 0.2608 0.5327; 0.2787 0.7622 0.5321; 0.7365 0.5117 0.5320; 0.2698 0.4797 0.4512; 0.7366 0.2252 0.4504; 0.2748 0.9768 0.4494; 0.7468 0.7293 0.4493; 0.2607 0.2619 0.3708; 0.7210 0.5077 0.3680; 0.2987 0.7655 0.3660; 0.7366 0.0194 0.3649; 0.8043 0.7304 0.2920; 0.2330 0.9908 0.2883; 0.2350 0.4640 0.2872; 0.7004 0.2293 0.2855"}}, "notes_on_the_results": {"doubts": ["The film with the dopants in the middle is only metastable. Another, in which the bonds far from them change by 0.41 Å, lies 0.34 eV a cell lower in r²SCAN+rVV10. No barrier towards the lower film was calculated, so this one may only rest on a shoulder on the way there.", "With the host's own atoms put back, the film with the dopants in the bottom layer relaxes in PET-MAD to 1.26 eV over the undoped film, so its values probably include a lasting rearrangement of the host or its protons.", "With the dopants in the middle, the bonds of a face's layer change by 0.49 Å, though the film passes our mark, so the values that count from it include that rearrangement.", "The undoped film may have such a lower form too, whether or not its own record has found one, so this doesn't show that the dopants cause it."]}, "run_times": ["a crystal's r²SCAN+rVV10 relaxation in VASP, with steps from PET-MAD (12 atoms): 430 s on 8 vCPUs (AMD EPYC).", "a search of the faces with the learned potential PET-MAD, 4 runs (36 to 78 atoms): 380 to 760 s each on 16 vCPUs (AMD EPYC, Intel Xeon).", "a film's r²SCAN+rVV10 relaxation in VASP, with steps from PET-MAD, 18 runs (77 to 78 atoms): 658 to 2,204 s each on 16 vCPUs (AMD EPYC, Intel Xeon).", "a search of the dopants' sites with the learned potential PET-MAD, 16 runs (77 atoms): 373 to 1,644 s each on 32 vCPUs (AMD EPYC, Intel Xeon).", "a search of the dopants' sites with the learned potential PET-MAD, 10 runs (77 atoms): 46 to 160 s each on 8 vCPUs (AMD EPYC, Intel Xeon).", "a film's single points in VASP, in r²SCAN+rVV10, r²SCAN, PBEsol and the LDA, with Bader's charges by critic2, 4 runs (77 to 78 atoms): 1,481 to 2,037 s each on 16 vCPUs (AMD EPYC, Intel Xeon).", "a film's one-shot HSE06 single point in VASP, after one in r²SCAN+rVV10, 4 runs (77 to 78 atoms): 570 to 789 s each on 32 vCPUs (AMD EPYC).", "a crystal's single points in VASP, in r²SCAN+rVV10, r²SCAN, PBEsol and the LDA, with Bader's charges by critic2 (24 atoms): 327 s on 8 vCPUs (AMD EPYC).", "a crystal's one-shot HSE06 single point in VASP, after one in r²SCAN+rVV10, 2 runs (12 to 24 atoms): 135 to 200 s each on 8 vCPUs (AMD EPYC).", "a crystal's r²SCAN+rVV10 relaxation in VASP, with steps from PET-MAD (40 atoms): 1,267 s on 32 vCPUs (AMD EPYC).", "a crystal's single points in VASP, in r²SCAN+rVV10, r²SCAN, PBEsol and the LDA, with Bader's charges by critic2 (40 atoms): 959 s on 32 vCPUs (AMD EPYC).", "a crystal's one-shot HSE06 single point in VASP, after one in r²SCAN+rVV10 (40 atoms): 562 s on 16 vCPUs (AMD EPYC).", "a crystal's r²SCAN+rVV10 relaxation in VASP, with steps from PET-MAD (12 atoms): 473 s on 16 vCPUs (AMD EPYC).", "a crystal's single points in VASP, in r²SCAN+rVV10, r²SCAN, PBEsol and the LDA, with Bader's charges by critic2 (12 atoms): 176 s on 16 vCPUs (AMD EPYC)."]}